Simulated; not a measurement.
{"formula": "YAl2N3", "space_group": "Cmc2_1", "property": "shifts of the vibrations at Γ with pressure", "method": {"name": "harmonic modes at Γ, from force constants by perturbation theory in r²SCAN, in cells with 2% less and more volume, with the shape and atoms relaxed", "program": "The DFT code, with our own scripts for the modes and their slopes", "known_error": "In our tests on 14 insulators without moments, half of 62 measured slopes, all under 10 cm⁻¹ per GPa, were met within 0.4, and nine in ten within 1.1."}, "notes": ["A Grüneisen parameter is −d ln ν/d ln V, and a slope is that times the frequency over the bulk modulus, both at zero pressure and 0 K.", "In our tests, two codes' Grüneisen parameters differed by up to 0.15 for lines above 170 cm⁻¹, and mostly by up to 0.4 for those from 90 to 150, and none under 90 was compared. For a line near 90 cm⁻¹ that pressure softens fast, they were −5.9 and −4.4.", "Polar modes are taken at their transverse frequencies.", "The remaining notes are on the crystal's structure and ground state.", "The gap in r²SCAN is typically 20 to 30% too narrow, by our tests."], "structure": {"cell": {"a": 10.126, "b": 5.737, "c": 5.126}, "sites": [["Y", "4a", 0, 0.1934, 0], ["Al", "8b", 0.1756, 0.3348, 0.4737], ["N", "4a", 0, 0.2114, 0.5281], ["N", "8b", 0.1942, 0.3622, 0.1092]], "relaxed_in": "r²SCAN", "starting_structure": "a calculated one from the Materials Project"}, "values": {"highest_mode_slope_cm-1_per_GPa": 6.0, "highest_mode_gruneisen_parameter": 1.39, "least_gruneisen_parameter_of_modes_from_50_cm-1": 0.0, "modes": [{"frequency_cm-1": 151, "symmetry": "A2", "allowed_in": "Raman", "gruneisen_parameter": 0.0, "slope_cm-1_per_GPa": 0.0, "kinetic_energy_and_motion": "Y 84%"}, {"frequency_cm-1": 171, "symmetry": "A1", "allowed_in": "Raman and infrared", "gruneisen_parameter": 0.58, "slope_cm-1_per_GPa": 0.6, "kinetic_energy_and_motion": "Y 69%, Al 18%"}, {"frequency_cm-1": 175, "symmetry": "B2", "allowed_in": "Raman and infrared", "gruneisen_parameter": 1.86, "slope_cm-1_per_GPa": 1.8, "kinetic_energy_and_motion": "Y 95%"}, {"frequency_cm-1": 182, "symmetry": "A1", "allowed_in": "Raman and infrared", "gruneisen_parameter": 2.12, "slope_cm-1_per_GPa": 2.2, "kinetic_energy_and_motion": "Y 58%, N 22%, Al 20%"}, {"frequency_cm-1": 232, "symmetry": "B2", "allowed_in": "Raman and infrared", "gruneisen_parameter": 0.83, "slope_cm-1_per_GPa": 1.1, "kinetic_energy_and_motion": "Y 51%, Al 33%, N 17%"}, {"frequency_cm-1": 295, "symmetry": "A1", "allowed_in": "Raman and infrared", "gruneisen_parameter": 0.98, "slope_cm-1_per_GPa": 1.6, "kinetic_energy_and_motion": "Al 45%, N 34%, Y 21%"}, {"frequency_cm-1": 299, "symmetry": "B1", "allowed_in": "Raman and infrared", "gruneisen_parameter": 0.97, "slope_cm-1_per_GPa": 1.6, "kinetic_energy_and_motion": "Y 49%, Al 34%, N 16%"}, {"frequency_cm-1": 322, "symmetry": "A2", "allowed_in": "Raman", "gruneisen_parameter": 0.39, "slope_cm-1_per_GPa": 0.7, "kinetic_energy_and_motion": "Al 73%, N 21%"}, {"frequency_cm-1": 340, "symmetry": "B2", "allowed_in": "Raman and infrared", "gruneisen_parameter": 1.14, "slope_cm-1_per_GPa": 2.2, "kinetic_energy_and_motion": "N 77%, Al 22%"}, {"frequency_cm-1": 371, "symmetry": "A1", "allowed_in": "Raman and infrared", "gruneisen_parameter": 0.94, "slope_cm-1_per_GPa": 2.0, "kinetic_energy_and_motion": "N 81%, Al 18%"}, {"frequency_cm-1": 373, "symmetry": "A2", "allowed_in": "Raman", "gruneisen_parameter": 0.39, "slope_cm-1_per_GPa": 0.8, "kinetic_energy_and_motion": "Al 83%, N 17%"}, {"frequency_cm-1": 376, "symmetry": "B1", "allowed_in": "Raman and infrared", "gruneisen_parameter": 0.39, "slope_cm-1_per_GPa": 0.8, "kinetic_energy_and_motion": "Al 78%, N 20%"}, {"frequency_cm-1": 405, "symmetry": "B2", "allowed_in": "Raman and infrared", "gruneisen_parameter": 1.07, "slope_cm-1_per_GPa": 2.5, "kinetic_energy_and_motion": "Al 67%, N 31%"}, {"frequency_cm-1": 430, "symmetry": "A2", "allowed_in": "Raman", "gruneisen_parameter": 0.86, "slope_cm-1_per_GPa": 2.1, "kinetic_energy_and_motion": "Al 50%, N 41%"}, {"frequency_cm-1": 446, "symmetry": "A1", "allowed_in": "Raman and infrared", "gruneisen_parameter": 0.99, "slope_cm-1_per_GPa": 2.5, "kinetic_energy_and_motion": "Al 62%, N 36%"}, {"frequency_cm-1": 467, "symmetry": "B2", "allowed_in": "Raman and infrared", "gruneisen_parameter": 1.27, "slope_cm-1_per_GPa": 3.4, "kinetic_energy_and_motion": "N 91%"}, {"frequency_cm-1": 482, "symmetry": "B1", "allowed_in": "Raman and infrared", "gruneisen_parameter": 1.14, "slope_cm-1_per_GPa": 3.1, "kinetic_energy_and_motion": "Al 92%"}, {"frequency_cm-1": 511, "symmetry": "A2", "allowed_in": "Raman", "gruneisen_parameter": 1.08, "slope_cm-1_per_GPa": 3.1, "kinetic_energy_and_motion": "N 55%, Al 44%"}, {"frequency_cm-1": 513, "symmetry": "A1", "allowed_in": "Raman and infrared", "gruneisen_parameter": 1.3, "slope_cm-1_per_GPa": 3.8, "kinetic_energy_and_motion": "N 69%, Al 31%"}, {"frequency_cm-1": 527, "symmetry": "B2", "allowed_in": "Raman and infrared", "gruneisen_parameter": 0.67, "slope_cm-1_per_GPa": 2.0, "kinetic_energy_and_motion": "Al 54%, N 43%"}, {"frequency_cm-1": 534, "symmetry": "A1", "allowed_in": "Raman and infrared", "gruneisen_parameter": 0.69, "slope_cm-1_per_GPa": 2.1, "kinetic_energy_and_motion": "N 69%, Al 31%"}, {"frequency_cm-1": 537, "symmetry": "B1", "allowed_in": "Raman and infrared", "gruneisen_parameter": 0.84, "slope_cm-1_per_GPa": 2.6, "kinetic_energy_and_motion": "N 79%, Al 21%"}, {"frequency_cm-1": 569, "symmetry": "B2", "allowed_in": "Raman and infrared", "gruneisen_parameter": 1.02, "slope_cm-1_per_GPa": 3.3, "kinetic_energy_and_motion": "N 51%, Al 49%"}, {"frequency_cm-1": 630, "symmetry": "B1", "allowed_in": "Raman and infrared", "gruneisen_parameter": 1.96, "slope_cm-1_per_GPa": 7.0, "kinetic_energy_and_motion": "N 78%, Al 22%; stretches Al–N"}, {"frequency_cm-1": 637, "symmetry": "A2", "allowed_in": "Raman", "gruneisen_parameter": 2.06, "slope_cm-1_per_GPa": 7.5, "kinetic_energy_and_motion": "N 83%, Al 17%; stretches Al–N"}, {"frequency_cm-1": 657, "symmetry": "A1", "allowed_in": "Raman and infrared", "gruneisen_parameter": 1.57, "slope_cm-1_per_GPa": 5.8, "kinetic_energy_and_motion": "N 71%, Al 29%; stretches Al–N"}, {"frequency_cm-1": 700, "symmetry": "A2", "allowed_in": "Raman", "gruneisen_parameter": 1.54, "slope_cm-1_per_GPa": 6.1, "kinetic_energy_and_motion": "N 82%, Al 18%; stretches Al–N"}, {"frequency_cm-1": 700, "symmetry": "B1", "allowed_in": "Raman and infrared", "gruneisen_parameter": 1.46, "slope_cm-1_per_GPa": 5.8, "kinetic_energy_and_motion": "N 90%; stretches Al–N"}, {"frequency_cm-1": 701, "symmetry": "B2", "allowed_in": "Raman and infrared", "gruneisen_parameter": 1.66, "slope_cm-1_per_GPa": 6.6, "kinetic_energy_and_motion": "N 69%, Al 31%; stretches Al–N"}, {"frequency_cm-1": 722, "symmetry": "A1", "allowed_in": "Raman and infrared", "gruneisen_parameter": 1.65, "slope_cm-1_per_GPa": 6.8, "kinetic_energy_and_motion": "N 83%, Al 17%; stretches Al–N"}, {"frequency_cm-1": 733, "symmetry": "B2", "allowed_in": "Raman and infrared", "gruneisen_parameter": 1.27, "slope_cm-1_per_GPa": 5.3, "kinetic_energy_and_motion": "N 96%; stretches Al–N"}, {"frequency_cm-1": 743, "symmetry": "A2", "allowed_in": "Raman", "gruneisen_parameter": 1.41, "slope_cm-1_per_GPa": 5.9, "kinetic_energy_and_motion": "N 91%; stretches Al–N"}, {"frequency_cm-1": 757, "symmetry": "B1", "allowed_in": "Raman and infrared", "gruneisen_parameter": 1.39, "slope_cm-1_per_GPa": 6.0, "kinetic_energy_and_motion": "N 87%; stretches Al–N"}], "bulk_modulus_GPa": 176, "percent_change_of_axes_for_1_percent_of_volume": {"a": 0.33, "b": 0.32, "c": 0.35}}, "ground_state": {"method": "r²SCAN", "program": "dft", "energy_above_hull_meV_per_atom": 99, "magnetic_order": "none"}, "notes_on_the_results": {"notes": ["A separate calculation of its harmonic spectrum, by frozen waves, found no imaginary mode at its own wavevectors."]}, "run_times": {"this_property": ["r²SCAN relaxation in a fixed cell, 6 runs (12 atoms, 256 k-points): from 5 s (1 step) to 14 s (4 steps) on 16 vCPUs (AMD EPYC), summing to 66 s.", "r²SCAN DFPT Γ-point phonons with their ground state, 3 runs (12 atoms, 96 k-points): 12 to 20 s each on 16 vCPUs, summing to 45 s.", "Together these used 30 vCPU-minutes."]}}